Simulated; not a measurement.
{"formula": "Au5ZnGa", "space_group": "Cmcm", "property": "Bader charges", "method": {"name": "r²SCAN, with Bader's analysis of the density", "program": "our DFT code", "known_error": "In our tests on over 100 crystals, our DFT code's and VASP's mean charges of an element differed by 0.01 e in the median, and by about 0.3 e at most, in perchlorates, where our DFT code's match a calculation with all the electrons."}, "notes": ["A Bader charge is not an oxidation state: in a salt it's usually smaller, and in an alloy it also counts how the atoms share the space.", "Our own script averages the atoms' charges, and gives any maximum of the density on a bond between two like atoms of a non-metal or metalloid to those atoms.", "Electrons between the atoms, as in an electride, count as an atom's unless the density has a maximum there.", "The values leave out spin–orbit coupling."], "values": {"mean_charges_e": {"Au": -0.3, "Zn": 0.69, "Ga": 0.78}, "mean_basin_volumes_Å3": {"Au": 19.4, "Zn": 11.4, "Ga": 12.9}}, "structure": {"cell": {"a": 7.464, "b": 5.947, "c": 10.927}, "sites": [["Au", "4c", 0, 0.0334, 0.25], ["Au", "16h", 0.1946, 0.3613, 0.1082], ["Zn", "4a", 0, 0, 0], ["Ga", "4c", 0, 0.6175, 0.25]], "relaxed_in": "r²SCAN", "starting_structure": "a calculated one from the Alexandria database"}, "ground_state": {"method": "r²SCAN", "program": "our DFT code", "energy_above_hull_meV_per_atom": 23, "magnetic_order": "none"}, "run_times": {"this_property": ["Our DFT code, r²SCAN single point with Bader charges (14 atoms, 432 k-points): 21 s on 16 vCPUs (AMD EPYC)."]}}